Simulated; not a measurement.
{"series": "on bare Ta(110): ZnEt₂ loses one Et after another, the first as it arrives from the gas", "what_changes": "the number of ligands already lost", "about": "These values are gathered from the members' own records, and the series may have further members that aren't given here. A pair of members is compared in the methods that have both. The methods disagree on it if two put it in opposite orders, each by more than any stated margin, and it's otherwise too close to tell if one is within that margin. Signs are counted likewise. A percentage is null where the mean size is within the margin. Agreement between methods doesn't show that they're right.", "quantities": [{"quantity": "the barrier from the lowest earlier minimum on the surface to the saddle, in eV", "methods_and_checks": [{"for": ["0"], "about": "Plane-wave PAW DFT on slabs in the DFT code, with no zero-point terms. A learned potential proposed the structures, r²SCAN+rVV10 converged them, and any other method is a single point on those. This sort of step missed our check against measurements. Against 10 barriers from the gas to the dissociation of H₂, CH₄ and NH₃ on elemental metals, derived from experiments, r²SCAN+rVV10 was off by 0.34 eV on average (55% of their mean size), and too low in 9. Of 24 differences over 0.3 eV between those cases, r²SCAN+rVV10 had the right sign in 24, and was off by 0.26 eV (35%) on average. Most of the references are for a rigid face, where ours relaxes. That of H₂ on Ru is on the way in from the gas, where ours is a later saddle. No precursor was checked. RPBE has no dispersion term, so can put a state that dispersion binds, as it does a large adsorbed molecule, far too high. The methods' agreement is therefore also counted without it."}, {"for": ["1"], "about": "Plane-wave PAW DFT on slabs in the DFT code, with no zero-point terms. A learned potential proposed the structures, r²SCAN+rVV10 converged them, and any other method is a single point on those. This sort of step hasn't been checked against measurements. Where 17 of our saddles' energies from the gas were set against experiments, mostly for small molecules on silicon and metals, r²SCAN+rVV10 was off by 0.38 eV on average (70% of their mean size), and too low in 16. On the same structures the error was 0.30 eV (55%) in rev-vdW-DF2, 0.28 eV (51%) in RPBE. RPBE has no dispersion term, so can put a state that dispersion binds, as it does a large adsorbed molecule, far too high. The methods' agreement is therefore also counted without it."}], "members": [{"member": "0", "r²SCAN+rVV10": 0.01, "rev-vdW-DF2": 0.03, "RPBE": 0.07}, {"member": "1", "r²SCAN+rVV10": 0.31, "rev-vdW-DF2": 0.42, "RPBE": 0.81}], "agreement": {"margin": 0.03, "all methods but RPBE": {"on_each_member's_sign": {"agree": 1, "disagree": 0, "too_close_to_tell": 1}, "on_each_pair's_order": {"agree": 1, "disagree": 0}}, "all methods": {"on_each_member's_sign": {"agree": 1, "disagree": 0, "too_close_to_tell": 1}, "on_each_pair's_order": {"agree": 1, "disagree": 0}}, "rev-vdW-DF2 against r²SCAN+rVV10": {"on_each_member's_sign": {"agree": 1, "disagree": 0, "too_close_to_tell": 1}, "on_each_pair's_order": {"agree": 1, "disagree": 0}, "mean_difference": 0.065, "mean_absolute_difference_as_percent_of_the_mean_size": 40.6, "mean_absolute_difference_in_changes_between_members_as_percent_of_their_mean_size": 30.0}, "RPBE against r²SCAN+rVV10": {"on_each_member's_sign": {"agree": 1, "disagree": 0, "too_close_to_tell": 1}, "on_each_pair's_order": {"agree": 1, "disagree": 0}, "mean_difference": 0.28, "mean_absolute_difference_as_percent_of_the_mean_size": 175.0, "mean_absolute_difference_in_changes_between_members_as_percent_of_their_mean_size": 146.7}}}, {"quantity": "the largest rise on the whole way from the reactants to the products, any desorption included, in eV", "methods_and_checks": [{"for": ["0"], "about": "Plane-wave PAW DFT on slabs in the DFT code, with no zero-point terms. A learned potential proposed the structures, r²SCAN+rVV10 converged them, and any other method is a single point on those. This sort of step missed our check against measurements. Against 10 barriers from the gas to the dissociation of H₂, CH₄ and NH₃ on elemental metals, derived from experiments, r²SCAN+rVV10 was off by 0.34 eV on average (55% of their mean size), and too low in 9. Of 24 differences over 0.3 eV between those cases, r²SCAN+rVV10 had the right sign in 24, and was off by 0.26 eV (35%) on average. Most of the references are for a rigid face, where ours relaxes. That of H₂ on Ru is on the way in from the gas, where ours is a later saddle. No precursor was checked. RPBE has no dispersion term, so can put a state that dispersion binds, as it does a large adsorbed molecule, far too high. The methods' agreement is therefore also counted without it."}, {"for": ["1"], "about": "Plane-wave PAW DFT on slabs in the DFT code, with no zero-point terms. A learned potential proposed the structures, r²SCAN+rVV10 converged them, and any other method is a single point on those. This sort of step hasn't been checked against measurements. Where 17 of our saddles' energies from the gas were set against experiments, mostly for small molecules on silicon and metals, r²SCAN+rVV10 was off by 0.38 eV on average (70% of their mean size), and too low in 16. On the same structures the error was 0.30 eV (55%) in rev-vdW-DF2, 0.28 eV (51%) in RPBE. RPBE has no dispersion term, so can put a state that dispersion binds, as it does a large adsorbed molecule, far too high. The methods' agreement is therefore also counted without it."}], "members": [{"member": "0", "r²SCAN+rVV10": 0.01, "rev-vdW-DF2": 0.03, "RPBE": 0.07}, {"member": "1", "r²SCAN+rVV10": 0.31, "rev-vdW-DF2": 0.42, "RPBE": 0.81}], "agreement": {"margin": 0.03, "all methods but RPBE": {"on_each_member's_sign": {"agree": 1, "disagree": 0, "too_close_to_tell": 1}, "on_each_pair's_order": {"agree": 1, "disagree": 0}}, "all methods": {"on_each_member's_sign": {"agree": 1, "disagree": 0, "too_close_to_tell": 1}, "on_each_pair's_order": {"agree": 1, "disagree": 0}}, "rev-vdW-DF2 against r²SCAN+rVV10": {"on_each_member's_sign": {"agree": 1, "disagree": 0, "too_close_to_tell": 1}, "on_each_pair's_order": {"agree": 1, "disagree": 0}, "mean_difference": 0.065, "mean_absolute_difference_as_percent_of_the_mean_size": 40.6, "mean_absolute_difference_in_changes_between_members_as_percent_of_their_mean_size": 30.0}, "RPBE against r²SCAN+rVV10": {"on_each_member's_sign": {"agree": 1, "disagree": 0, "too_close_to_tell": 1}, "on_each_pair's_order": {"agree": 1, "disagree": 0}, "mean_difference": 0.28, "mean_absolute_difference_as_percent_of_the_mean_size": 175.0, "mean_absolute_difference_in_changes_between_members_as_percent_of_their_mean_size": 146.7}}}, {"quantity": "the reaction energy, in eV", "methods_and_checks": [{"for": ["0"], "about": "Plane-wave PAW DFT on slabs in the DFT code, with no zero-point terms. A learned potential proposed the structures, r²SCAN+rVV10 converged them, and any other method is a single point on those. This sort of step missed our check against measurements. Against 10 barriers from the gas to the dissociation of H₂, CH₄ and NH₃ on elemental metals, derived from experiments, r²SCAN+rVV10 was off by 0.34 eV on average (55% of their mean size), and too low in 9. Of 24 differences over 0.3 eV between those cases, r²SCAN+rVV10 had the right sign in 24, and was off by 0.26 eV (35%) on average. Most of the references are for a rigid face, where ours relaxes. That of H₂ on Ru is on the way in from the gas, where ours is a later saddle. No precursor was checked. RPBE has no dispersion term, so can put a state that dispersion binds, as it does a large adsorbed molecule, far too high. The methods' agreement is therefore also counted without it."}, {"for": ["1"], "about": "Plane-wave PAW DFT on slabs in the DFT code, with no zero-point terms. A learned potential proposed the structures, r²SCAN+rVV10 converged them, and any other method is a single point on those. This sort of step hasn't been checked against measurements. Where 17 of our saddles' energies from the gas were set against experiments, mostly for small molecules on silicon and metals, r²SCAN+rVV10 was off by 0.38 eV on average (70% of their mean size), and too low in 16. On the same structures the error was 0.30 eV (55%) in rev-vdW-DF2, 0.28 eV (51%) in RPBE. RPBE has no dispersion term, so can put a state that dispersion binds, as it does a large adsorbed molecule, far too high. The methods' agreement is therefore also counted without it."}], "members": [{"member": "0", "r²SCAN+rVV10": -3.24, "rev-vdW-DF2": -2.68, "RPBE": -1.58}, {"member": "1", "r²SCAN+rVV10": -0.78, "rev-vdW-DF2": -0.62, "RPBE": -0.1}], "agreement": {"margin": 0.03, "all methods but RPBE": {"on_each_member's_sign": {"agree": 2, "disagree": 0}, "on_each_pair's_order": {"agree": 1, "disagree": 0}}, "all methods": {"on_each_member's_sign": {"agree": 2, "disagree": 0}, "on_each_pair's_order": {"agree": 1, "disagree": 0}}, "rev-vdW-DF2 against r²SCAN+rVV10": {"on_each_member's_sign": {"agree": 2, "disagree": 0}, "on_each_pair's_order": {"agree": 1, "disagree": 0}, "mean_difference": 0.36, "mean_absolute_difference_as_percent_of_the_mean_size": 17.9, "mean_absolute_difference_in_changes_between_members_as_percent_of_their_mean_size": 16.3}, "RPBE against r²SCAN+rVV10": {"on_each_member's_sign": {"agree": 2, "disagree": 0}, "on_each_pair's_order": {"agree": 1, "disagree": 0}, "mean_difference": 1.17, "mean_absolute_difference_as_percent_of_the_mean_size": 58.2, "mean_absolute_difference_in_changes_between_members_as_percent_of_their_mean_size": 39.8}}}]}